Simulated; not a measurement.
{"formula": "Ca4Nb2O9", "space_group": "P2_1/c", "property": "electric field gradients and quadrupole couplings", "method": {"name": "r²SCAN", "program": "dft", "known_error": "In our tests on 74 crystals, 83 quadrupole couplings of various elements lay typically 10% from the measured ones, and within 25% four times in five, though small ones can be far off."}, "notes": ["The gradients are for atoms at rest. Vzz is the tensor's principal value of largest size. A coupling is the size of eQVzz/h, for the isotope's tabulated quadrupole moment Q (Stone, IAEA, INDC(NDS)-0833, 2021). A site's number counts its element's sites in the structure's order.", "The remaining notes are on the crystal's structure and ground state.", "In a wide-gap oxide of Ti, V, Nb, Ta, Mo or W, the gap in r²SCAN is typically 0 to 15% below the measured edge of absorption, by our tests."], "caution": "Some of these results are doubtful; see the notes after them.", "structure": {"cell": {"a": 9.82, "b": 5.522, "c": 17.049, "beta": 123.98}, "sites": [["Ca", "2a", 0, 0, 0], ["Ca", "2d", 0.5, 0, 0.5], ["Ca", "4e", 0.0449, 0.0204, 0.3917], ["Ca", "4e", 0.2865, 0.5022, 0.7705], ["Ca", "4e", 0.3777, 0.0164, 0.0738], ["Nb", "4e", 0.1767, 0.5103, 0.3371], ["Nb", "4e", 0.33, 0.5082, 0.1621], ["O", "4e", 0.0474, 0.7005, 0.7502], ["O", "4e", 0.1244, 0.6159, 0.4246], ["O", "4e", 0.1714, 0.1699, 0.5515], ["O", "4e", 0.1995, 0.7018, 0.6291], ["O", "4e", 0.2232, 0.0926, 0.7341], ["O", "4e", 0.2636, 0.2095, 0.4025], ["O", "4e", 0.3798, 0.6777, 0.3989], ["O", "4e", 0.4434, 0.6183, 0.1066], ["O", "4e", 0.4791, 0.2134, 0.2175]], "relaxed_in": "r²SCAN", "starting_structure": "a calculated one from the Materials Project"}, "values": {"sites": {"Ca1": {"Vzz_1e21_V_per_m2": -1.21, "asymmetry": 0.48, "isotope": "43Ca", "quadrupole_coupling_size_MHz": 1.19, "highest_NQR_line_MHz": 0.25}, "Ca2": {"Vzz_1e21_V_per_m2": -2.22, "asymmetry": 0.38, "isotope": "43Ca", "quadrupole_coupling_size_MHz": 2.19, "highest_NQR_line_MHz": 0.463}, "Ca3": {"Vzz_1e21_V_per_m2": -2.63, "asymmetry": 0.56, "isotope": "43Ca", "quadrupole_coupling_size_MHz": 2.59, "highest_NQR_line_MHz": 0.537}, "Ca4": {"Vzz_1e21_V_per_m2": -2.37, "asymmetry": 0.27, "isotope": "43Ca", "quadrupole_coupling_size_MHz": 2.34, "highest_NQR_line_MHz": 0.498}, "Ca5": {"Vzz_1e21_V_per_m2": 2.59, "asymmetry": 0.9, "isotope": "43Ca", "quadrupole_coupling_size_MHz": 2.56, "highest_NQR_line_MHz": 0.501}, "Nb1": {"Vzz_1e21_V_per_m2": -4.64, "asymmetry": 0.63, "Vzz_axis": "towards a neighbouring O", "isotope": "93Nb", "quadrupole_coupling_size_MHz": 35.9, "highest_NQR_line_MHz": 5.79}, "Nb2": {"Vzz_1e21_V_per_m2": 6.17, "asymmetry": 0.69, "Vzz_axis": "towards a neighbouring O", "isotope": "93Nb", "quadrupole_coupling_size_MHz": 47.7, "highest_NQR_line_MHz": 7.64}, "O1": {"Vzz_1e21_V_per_m2": 1.76, "asymmetry": 0.43, "isotope": "17O", "quadrupole_coupling_size_MHz": 1.09, "highest_NQR_line_MHz": 0.316}, "O2": {"Vzz_1e21_V_per_m2": 0.98, "asymmetry": 0.33, "isotope": "17O", "quadrupole_coupling_size_MHz": 0.606, "highest_NQR_line_MHz": 0.178}, "O3": {"Vzz_1e21_V_per_m2": 1.24, "asymmetry": 0.58, "isotope": "17O", "quadrupole_coupling_size_MHz": 0.769, "highest_NQR_line_MHz": 0.218}, "O4": {"Vzz_1e21_V_per_m2": 1.6, "asymmetry": 0.56, "isotope": "17O", "quadrupole_coupling_size_MHz": 0.989, "highest_NQR_line_MHz": 0.281}, "O5": {"Vzz_1e21_V_per_m2": 1.8, "asymmetry": 0.41, "isotope": "17O", "quadrupole_coupling_size_MHz": 1.11, "highest_NQR_line_MHz": 0.324}, "O6": {"Vzz_1e21_V_per_m2": 1.77, "asymmetry": 0.42, "isotope": "17O", "quadrupole_coupling_size_MHz": 1.09, "highest_NQR_line_MHz": 0.318}, "O7": {"Vzz_1e21_V_per_m2": 1.58, "asymmetry": 0.59, "isotope": "17O", "quadrupole_coupling_size_MHz": 0.978, "highest_NQR_line_MHz": 0.277}, "O8": {"Vzz_1e21_V_per_m2": 1.05, "asymmetry": 0.58, "isotope": "17O", "quadrupole_coupling_size_MHz": 0.649, "highest_NQR_line_MHz": 0.184}, "O9": {"Vzz_1e21_V_per_m2": -1.42, "asymmetry": 0.91, "isotope": "17O", "quadrupole_coupling_size_MHz": 0.876, "highest_NQR_line_MHz": 0.235}}}, "ground_state": {"method": "r²SCAN", "program": "dft", "energy_above_hull_meV_per_atom": 0, "magnetic_order": "none"}, "notes_on_the_results": {"notes": ["By Löwdin's projections, Nb1's d orbitals hold 3.08 electrons, and dxy + dx²−y² − (dxz + dyz)/2 − dz² is −0.02, with z along the axis of Vzz; Nb2's d orbitals hold 3.07 electrons, and dxy + dx²−y² − (dxz + dyz)/2 − dz² is +0.03, with z along the axis of Vzz. These counts move charge from anions to cations, so they compare only between sites with like neighbours, and to about 0.03 electron. A positive imbalance makes Vzz more positive, but uneven p orbitals, which aren't counted, often outweigh it.", "Where the asymmetry is near 1, Vzz's sign and axis say little."]}, "run_times": {"this_property": ["r²SCAN single point with electric field gradients (60 atoms, 60 k-points): 20 s on 16 vCPUs (AMD EPYC).", "r²SCAN single point (60 atoms, 60 k-points): 81 s on 16 vCPUs (Intel Xeon).", "Together these used 27 vCPU-minutes."]}}